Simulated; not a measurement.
{"compound": "C6H16F4N2Si", "formula": "C6H16F4N2Si", "g_per_mol": 220.3, "smiles": "C[N+]1(C)CC[N+](C)(C)[Si-2]1(F)(F)(F)F", "crystal": "The start is a measured structure (at 120 K, Cheng et al., 2009, doi:10.1039/b822236c; COD 7111534). As it's used here, it's in P2_1 and is made of molecules, with 2 C6H16F4N2Si in a primitive cell.", "method": "Plane-wave PAW DFT in VASP 6.6.1, at 520 eV, without spin–orbit coupling. rev-vdW-DF2 relaxed the crystal, with its cell and in its starting symmetry unless a mode at Γ proved clearly unstable, and the free molecule. r²SCAN-D4, r²SCAN+rVV10 and, in all but the dearest crystals, PBE0-D4 are single points on those structures. The compound is taken to stay this crystal and to evaporate whole: melting, other crystal forms, the loss of a ligand and decomposition weren't calculated, so a value doesn't show that it can be sublimed. Each molecule is in a cube that keeps it over 9 Å from its images, with a dipole correction. The crystal's k-mesh is 3×2×2 for its energies, in a primitive cell of 6.3×7.6×10.6 Å. PBE0's exact exchange is cut off at 7 Å in both phases. No larger or smaller molecule was tried in the vapour. Every method shares rev-vdW-DF2's harmonic vibrations. The crystal has no thermal expansion or disorder, which overstates the entropy of sublimation and the pressure. The gas is ideal, with one conformer and any mirror image. Above its melting point the real pressure is the liquid's, which is lower. The vibrations come from finite differences, of 0.015 Å in the gas and 0.015 Å in the crystal, in a cell of 174 atoms at one k-point, with Phonopy and no dipole–dipole correction. Imaginary modes count as real, and none as under 8 cm⁻¹. By our own approximation, each group that can turn has a weak further spring, so that its entropy tends to a free rotor's and doesn't grow without limit.", "known_errors": ["In a check against measurements, rev-vdW-DF2 met our marks for enthalpies and temperatures, but missed our mark for changes between like compounds. They're mostly halides, carbonyls, cyclopentadienyls and β-diketonates, with no amide or alkoxide. Some vibrations, single points and gases' shapes were redone after its first scores.", "On 69 measured crystals the enthalpy's mean error was 13% in rev-vdW-DF2, 13% in r²SCAN-D4, 19% in r²SCAN+rVV10 and 11% in PBE0-D4, with biases of +8%, +3%, +17% and +3%. Part of that is the measurements', as two of one compound differ by 13% on average, in the 39 that have several. In rev-vdW-DF2 the change between 92 like pairs was off by 14 kJ/mol (81% of its mean size), with the right sign in 40 of the 53 changes of 10 kJ/mol or more.", "On 29, the kelvins at which a measured pressure is reached were off by 8%, 12%, 8% and 12%, in that order of methods, and the pressures by a mean 1.0, 1.6, 1.0 and 1.7 powers of ten. For the 16 metal-organics, hypothetical packings included, log10 of the calculated pressure over the measured one averaged +1.2, +1.9, +0.1 and +2.4, and 9 M(acac)3's entropies of sublimation were 12 to 20% too high, which r²SCAN+rVV10's high enthalpies offset.", "Hypothetical packings were off by 24% in 25 enthalpies and 15% in 6 temperatures, in rev-vdW-DF2. The worst temperature, ZrBr4's, was off by -44%.", "A second DFT program, our DFT code, repeated 44 early crystals' static energies on the same structures. It differed by a mean 1.5% in r²SCAN+rVV10, but was always lower in rev-vdW-DF2: by 4 to 7% for compounds with carbon, and by up to 18% for halides.", "In small crystals, 680 eV (six tested) or finer grids (five) moved the static energies by 0.6% at most. Another 3 Å on the least vacuum and the mesh's least repeat (eleven) moved them by up to 0.3%, or 2% in SbI3. A larger cell for the vibrations moved six crystals' entropies by up to 1.6%, and their lowest optical modes by up to 7%, but in 39 whose first cell had forces of over 0.04 eV/Å it moved the entropy by up to 6%, and in 17 of those a low mode by 10 to 58%. ", "For a random 30 early molecules of over 35 atoms, a longer search of the gas's shapes, from another seed, gained at most 0.6 kJ/mol (0.3% of the static energy). "], "spin": {"net_unpaired_electrons": "0", "about": "No other spin of the crystal's own molecule was calculated."}, "sublimation": [{"change": "C6H16F4N2Si, crystal → C6H16F4N2Si, gas", "static_energy_kJ_per_mol": {"rev-vdW-DF2": 129.1, "r²SCAN-D4": 123.5, "r²SCAN+rVV10": 137.2, "PBE0-D4": 115.4, "range": "21.8 kJ/mol, 17% of their mean size"}, "enthalpy_at_298_K_kJ_per_mol": {"rev-vdW-DF2": 122.5, "r²SCAN-D4": 116.8, "r²SCAN+rVV10": 130.6, "PBE0-D4": 108.8, "range": "21.8 kJ/mol, 18% of their mean size"}, "entropy_at_298_K_and_1_bar_J_per_mol_K": 200, "zero_point_change_kJ_per_mol": -4.9}], "vapour_pressure_over_the_crystal": {"°C": [25, 150, 200, 250], "log10_Pa": {"r²SCAN-D4": [-5.0, 1.0, 2.5, 3.7], "r²SCAN+rVV10": [-7.4, -0.7, 1.0, 2.3], "PBE0-D4": [-3.6, 2.0, 3.4, 4.5]}, "K_at_which_it_is_133_Pa_(1_Torr)": {"rev-vdW-DF2": 483, "r²SCAN-D4": 461, "r²SCAN+rVV10": 516, "PBE0-D4": 428, "range": "88 K, 19% of their mean size"}}, "parts_of_the_first_static_energy_kJ_per_mol": {"parting_the_rigid_molecules_in_rev-vdW-DF2": 142.3, "their_relaxing_in_the_gas_in_rev-vdW-DF2": -13.2, "the_D4_term_of_r²SCAN-D4": 46.9, "the_D4_term_of_PBE0-D4": 74.3}, "in_rev-vdW-DF2": {"mean_bonds_Å": {"measured": {"Si–F": 1.647, "Si–N": 2.044}, "relaxed_crystal": {"Si–F": 1.682, "Si–N": 2.059}, "gas": {"Si–F": 1.661, "Si–N": 2.144}}, "crystal": {"density_g_per_cm3": 1.552, "short_contacts_between_molecules_Å": {"F···H": 2.27, "Si···H": 3.13, "F···C": 2.99}, "lowest_optical_modes_at_Γ_cm-1": "37 45 49 51 60 62 70 78 88 97 102 177", "space_group": "P2_1", "hall_symbol": "P 2yb", "cell_Å_and_degrees": [6.305, 10.634, 7.642, 90.0, 113.042, 90.0], "fractional_sites": "Si 0.4098 0.2348 0.2370; F 0.5955 0.1246 0.3695; F 0.1954 0.3325 0.1079; F 0.5202 0.2323 0.0698; F 0.5753 0.3531 0.3640; N 0.2001 0.0856 0.1064; N 0.2560 0.2258 0.4303; C 0.3241 0.9880 0.0416; C 0.9902 0.1224 0.9373; C 0.1593 0.3491 0.4565; C 0.4247 0.1856 0.6216; C 0.1287 0.0282 0.2538; C 0.0632 0.1329 0.3573; H 0.4857 0.9629 0.1589; H 0.3628 0.0250 0.9235; H 0.2137 0.9043 0.9942; H 0.8935 0.0370 0.8715; H 0.8806 0.1846 0.9802; H 0.0440 0.1728 0.8360; H 0.0266 0.3798 0.3213; H 0.2975 0.4192 0.5074; H 0.0799 0.3373 0.5610; H 0.3481 0.2001 0.7271; H 0.5804 0.2435 0.6603; H 0.4701 0.0863 0.6192; H 0.2748 0.9735 0.3519; H 0.9823 0.9639 0.1843; H 0.0233 0.0960 0.4757; H 0.9087 0.1825 0.2615"}, "gas": {"C6H16F4N2Si": {"search": "The learned potential OrbMol-v2 relaxed 16 shaken starts, with any groups turned, and no other isomer tried. DFT relaxed the shape that it has in the crystal's start, and the potential's lowest. They ended within 0.3 kJ/mol.", "dipole_D": 8.03, "symmetry_within_0.3_Å": {"symmetry_number": 2, "is_chiral": true}, "lowest_modes_cm-1": "60 167 170 191 203 227 230 232 245 251 275 282", "structure_Å": "Si 0.600 0.063 0.605; F -0.111 -1.352 1.145; F 1.000 1.446 -0.248; F 2.139 -0.523 0.625; F 0.534 0.806 2.075; N 0.357 -0.846 -1.320; N -1.407 0.735 0.260; C 0.830 -2.256 -1.297; C 1.125 -0.136 -2.376; C -1.538 2.181 0.582; C -2.394 0.002 1.095; C -1.097 -0.813 -1.621; C -1.680 0.519 -1.184; H 0.297 -2.807 -0.517; H 1.901 -2.261 -1.065; H 0.656 -2.721 -2.283; H 0.751 0.883 -2.507; H 2.174 -0.077 -2.064; H 1.045 -0.694 -3.326; H -1.324 2.322 1.648; H -2.564 2.519 0.357; H -0.811 2.752 -0.003; H -3.396 0.445 0.952; H -2.093 0.086 2.145; H -2.413 -1.059 0.829; H -1.568 -1.638 -1.067; H -1.274 -0.983 -2.698; H -2.767 0.555 -1.382; H -1.208 1.344 -1.736"}}}, "run_times": ["r²SCAN single point on a molecule, to choose its spin, in VASP (29 atoms): 66 s on 16 vCPUs (AMD EPYC).", "rev-vdW-DF2 relaxation of a crystal and its cell in VASP (58 atoms): 259 s on 16 vCPUs (AMD EPYC).", "rev-vdW-DF2 force constants of a crystal by finite differences in VASP, 2 runs (174 atoms): 4,254 to 5,404 s each on 16 vCPUs (AMD EPYC).", "phonons and free energies from the force constants, in Phonopy (58 atoms): 3 s on 4 vCPUs (Intel Xeon).", "single points on a crystal, up to r²SCAN+rVV10, in VASP (58 atoms): 226 s on 16 vCPUs (AMD EPYC).", "single points on a crystal, up to PBE0, in VASP (58 atoms): 1,231 s on 16 vCPUs (AMD EPYC).", "rev-vdW-DF2 single point on a molecule in its crystal's shape, in VASP (29 atoms): 72 s on 16 vCPUs (Intel Xeon).", "a search of a molecule's shapes, with the learned potential OrbMol-v2 (29 atoms): 39 s on 8 vCPUs (AMD EPYC).", "rev-vdW-DF2 relaxation of a molecule in VASP, 2 runs (29 atoms): 368 to 431 s each on 16 vCPUs (AMD EPYC).", "rev-vdW-DF2 force constants of a molecule by finite differences in VASP, 2 runs (29 atoms): 1,168 to 1,814 s each on 16 vCPUs (AMD EPYC).", "single points on a molecule, up to r²SCAN+rVV10, in VASP (29 atoms): 162 s on 16 vCPUs (AMD EPYC).", "single points on a molecule, up to PBE0, in VASP (29 atoms): 180 s on 16 vCPUs (Intel Xeon)."]}